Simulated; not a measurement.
{"formula": "Ba2CaIr", "space_group": "Immm", "property": "optical response and colour of a metal", "method": {"name": "r²SCAN+rVV10", "program": "dft", "known_error": "In our tests on 21 metals, its reflectance near 633 nm missed the measured one by 4 percentage points in the median, but by 19 to 28 in copper, TiN and AuAl₂, and in an earlier test by 38 in VN."}, "notes": ["The spectrum is that of independent particles, without local fields or spin–orbit coupling. The free electrons' damping isn't calculated, but taken as 0.1 eV. The transitions between bands are smeared by 0.1 eV, and their lifetimes, which would smooth peaks and dips, are left out.", "A reflectance is a flat surface's at normal incidence, and the colour is that of its mirror reflection in daylight. They and ε are means over polarisations. The film is free-standing and has that mean ε, and the sunlight is AM1.5G. The sphere is far smaller than the wavelength, and a value for a range is a mean over photon energy. The dip is the lowest clear local minimum from 390 to 750 nm, and its place is only rough.", "Local fields would change ε most for light polarised perpendicular to its layers.", "The lowest plasmon is taken as the first energy at which ε₁ rises through zero with an ε₂ under 2, or under 5 if that zero is sharp. The strongest peak of energy loss can lie far higher."], "values": {"unscreened_plasma_energy_of_free_electrons_eV": 2.28, "least_unscreened_plasma_energy_over_polarisations_eV": 2.14, "polarisation_of_plasmon_and_onset": "along a", "lowest_plasmon_eV": 5.91, "interband_onset_eV": null, "reflectance_percent": {"450 nm": 43, "550 nm": 38, "633 nm": 43, "650 nm": 44}, "permittivity_at_633_nm": {"ε1": 1.8, "ε2": 8.8}, "dip_in_reflectance": {"wavelength_nm": 530, "reflectance_percent": 37}, "interband_ε2": {"0.5 eV": 18, "0.75 eV": 23, "1 eV": 21, "1.25 eV": 15, "1.5 eV": 13, "2 eV": 8.7, "3 eV": 8.2, "5 eV": 2.9}, "colour_CIELAB": {"L*": 69, "a*": 5, "b*": -3, "C*": 6}, "sunlight_absorbed_by_an_opaque_piece_percent": 55, "daylight_through_a_10_nm_film_percent": 44, "width_of_hyperbolic_range_eV": 0.0, "absorption_of_a_small_sphere_in_water_um2_per_um3": {"400 to 700 nm": 24, "700 to 1350 nm": 8.4}, "mean_interband_ε2_from_800_to_2500_nm": 19}, "structure": {"cell": {"a": 4.52, "b": 5.678, "c": 13.158}, "sites": [["Ba", "4i", 0, 0, 0.3503], ["Ca", "2a", 0, 0, 0], ["Ir", "2d", 0.5, 0, 0.5]], "relaxed_in": "r²SCAN+rVV10", "starting_structure": "a calculated one from the Alexandria database"}, "ground_state": {"method": "r²SCAN+rVV10", "program": "dft", "energy_above_hull_meV_per_atom": 48, "magnetic_order": "none"}, "notes_on_the_results": {"notes": ["The free electrons' plasma energy is 2.28 eV (2.5 along a, 2.2 along b and 2.1 along c). The plasmon is given for light polarised along a, where the crystal conducts best. That polarisation's ε₁ first rises through zero at 0.52 eV, but with an ε₂ of 24 that is too damped to count as a plasmon. The lowest zero that is sharp, or has little loss, is the plasmon at 5.91 eV. By axis, the lowest plasmons are: 5.91 eV (a zero at 0.52 eV is too damped) along a, none under 8 eV (a zero at 0.39 eV is too damped) along b and 5.76 eV (a zero at 0.42 eV is too damped) along c.", "Up to 8 eV, the mean ε₂ of the transitions between bands has local peaks of 23 at 0.8 eV, 11 at 2.6 eV and 3.0 at 6.7 eV. For light polarised along a, the ε₂ of the transitions between bands is already over 1 at 0.3 eV, the lowest energy that is looked at, so no onset is given. A clear window, in which it stays under 1 just above the plasmon, is looked for only where the plasmon lies under 5 eV.", "At 633 nm, by axis, ε is 5.7 + 8.8i along a, −4.5 + 5.8i along b and 4.1 + 12i along c. Depending on the polarisation, it reflects 34% along a, 56% along b and 40% along c, a contrast of 22 points.", "The absorption of a small sphere of it in water has no strong, clear peak between 0.5 and 5 eV, but rises to 121 μm² per μm³ by 5 eV. The sphere's plasmon needs ε₁ near −3.5 and a small ε₂.", "From 0.84 eV to 3.73 eV, ε₁ is negative for one polarisation and positive for another, and that is the widest of several such stretches. But to count as hyperbolic it has to be larger in size than ε₂ in both, and no such range is 0.05 eV wide. Within that stretch it comes nearest at 2.00 eV, where ε is 6.0 + 8.8i along a, −3.8 + 5.5i along b and 3.9 + 12i along c."]}, "run_times": {"this_property": ["r²SCAN+rVV10 single point with independent-particle optics (4 atoms, 432 k-points, 89 bands, k·p interpolation between the k-points): 84 s on 4 vCPUs (AMD EPYC)."]}}